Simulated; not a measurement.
{"formula": "C14H18Br2N2", "space_group": "P1", "property": "effective masses", "method": {"name": "r²SCAN+rVV10 without spin–orbit coupling or phonons, as the bare bands' conductivity masses, averaged over each edge's carriers at 300 K", "program": "The DFT code and BoltzTraP2 26.3.1"}, "notes": ["A carrier's mass is the harmonic mean over directions.", "The distance to the next band is the least at one k-point, among the states within 0.1 eV of the edge.", "A density-of-states mass gives the effective density of states at 300 K, and can lie under the conductivity mass where a band isn't parabolic.", "Values are capped at 50 mₑ. A heavier mass is only rough, and the interpolation's noise can make it far too light.", "Coordinates of k are in the reciprocal axes of the conventional cell.", "The remaining notes are on the crystal's structure and ground state.", "In a crystal of molecules, the gap in r²SCAN+rVV10 was typically 35 to 45% narrower than by G₀W₀ in our tests."], "caution": "Some of these results are doubtful; see the notes after them.", "structure": {"cell": {"a": 6, "b": 7.184, "c": 9.678, "alpha": 94.96, "beta": 103.68, "gamma": 113.85}, "sites": [["C", "1a", 0, 0, 0], ["C", "1a", 0.0214, 0.5025, 0.8446], ["C", "1a", 0.1205, 0.4394, 0.7238], ["C", "1a", 0.174, 0.9437, 0.238], ["C", "1a", 0.2142, 0.0382, 0.117], ["C", "1a", 0.3851, 0.9876, 0.357], ["C", "1a", 0.4681, 0.1685, 0.1224], ["C", "1a", 0.6651, 0.2063, 0.242], ["C", "1a", 0.7205, 0.7782, 0.1236], ["C", "1a", 0.7587, 0.8744, 0.0045], ["C", "1a", 0.7958, 0.5381, 0.765], ["C", "1a", 0.8341, 0.1697, 0.4899], ["C", "1a", 0.9058, 0.3801, 0.5808], ["C", "1a", 0.925, 0.8117, 0.2392], ["H", "1a", 0.0287, 0.0687, 0.9065], ["H", "1a", 0.1669, 0.3094, 0.7416], ["H", "1a", 0.1657, 0.6431, 0.9223], ["H", "1a", 0.2892, 0.5693, 0.7159], ["H", "1a", 0.3651, 0.9232, 0.453], ["H", "1a", 0.5064, 0.2377, 0.0304], ["H", "1a", 0.5295, 0.6795, 0.1264], ["H", "1a", 0.5686, 0.24, 0.6446], ["H", "1a", 0.571, 0.4256, 0.5454], ["H", "1a", 0.5958, 0.8516, 0.9149], ["H", "1a", 0.6495, 0.508, 0.8197], ["H", "1a", 0.7784, 0.0453, 0.5502], ["H", "1a", 0.8642, 0.3055, 0.2544], ["H", "1a", 0.8562, 0.6926, 0.7397], ["H", "1a", 0.8968, 0.7409, 0.3321], ["H", "1a", 0.9597, 0.5002, 0.5168], ["H", "1a", 0.9579, 0.3778, 0.904], ["H", "1a", 0.9985, 0.1772, 0.4567], ["N", "1a", 0.6192, 0.116, 0.358], ["N", "1a", 0.6849, 0.3843, 0.6253], ["Br", "1a", 0.3181, 0.9849, 0.7158], ["Br", "1a", 0.374, 0.5308, 0.3794]], "relaxed_in": "r²SCAN+rVV10", "starting_structure": "a measured one from the Crystallography Open Database"}, "values": {"electron_mass_mₑ": 3.1, "electron_masses_by_direction_mₑ": {"at 4° from a": 1.3, "at 8° from the normal to the ac plane": 5.3, "at 4° from the normal to the ab plane": 44}, "electron_density_of_states_mass_mₑ": 4.2, "effective_density_of_conduction_states_at_300_K_per_cm3": 2.2e+20, "conduction_bottom_at": "zone-boundary point k = (0.5, −0.5, 0)", "distance_to_the_next_conduction_band_eV": 0.89, "hole_mass_mₑ": 18, "hole_masses_by_direction_mₑ": {"at 7° from [110]": 7.8, "at 19° from a": 30, "at 4° from the normal to the ab plane": "over 50"}, "hole_density_of_states_mass_mₑ": 15, "effective_density_of_valence_states_at_300_K_per_cm3": 1.4e+21, "valence_top_at": "near k = (0.18, −0.18, 0.05)", "distance_to_the_next_valence_band_eV": 0.03}, "ground_state": {"method": "r²SCAN+rVV10", "program": "dft", "energy_above_hull_meV_per_atom": 154, "magnetic_order": "none"}, "notes_on_the_results": {"notes": ["Holes, whose edge lies at a point near k = (0.18, −0.18, 0.05): 7.83 mₑ at 7° from [110], 29.6 at 19° from a and 130 at 4° from the normal to the ab plane, with a harmonic mean of 17.7. Their density-of-states mass, with all bands and valleys, is 14.7 mₑ. At the edge's own wavevector, the next band lies 0.09 eV lower. Among the states within 0.1 eV of the edge, that vertical distance falls to about 0.03 eV.", "HSE06 puts the valence top at zone-boundary point k = (0, 0, 0.5), so the holes' masses may differ from these.", "The remaining notes are on the crystal's structure and ground state.", "Its volume ends 5% smaller than in the measured structure from which it began. The calculation leaves out thermal and zero-point expansion."], "on_the_method": {"known_error": "We have no test on crystals of molecules or on bands as narrow as its electrons' and holes', whose masses depend strongly on the functional, and whose real carriers often hop as small polarons."}}, "run_times": {"this_property": ["r²SCAN+rVV10 single point with band energies, 6 runs (36 atoms, 30 k-points): from 8 s (bands at 1 k-point) to 37 s (bands at 320 k-points) on 16 vCPUs (AMD EPYC), summing to 2.5 min.", "BoltzTraP2, band interpolation and Boltzmann transport (36 atoms, 7 bands, 598 irreducible k-points): 8 s on 4 vCPUs (AMD EPYC).", "Together these used 40 vCPU-minutes."]}}